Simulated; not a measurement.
{"formula": "GdCu4Ag", "space_group": "F-43m", "property": "magnetic ground state among collinear orders", "method": {"name": "r²SCAN", "program": "dft", "known_error": "On compounds whose moments are Gd's in our tests, it told rightly whether a magnet has a net moment or is an antiferromagnet in 74 of 88, and gave a net moment to 14 of the 68 antiferromagnets. Its competing phases and elements may have used one too. Put on one zero, their energies agreed within 0.13 meV per atom in nine of ten, but about one magnetic run in fifty ended in another state."}, "notes": ["The moments are spins alone, and a site's is that within a sphere whose radius is about 0.4 of its atom's shortest bond.", "r²SCAN can choose the wrong magnetic order in a metal."], "caution": "Some of these results are doubtful; see the notes after them.", "structure": {"cell": {"a": 7.114}, "sites": [["Gd", "4a", 0, 0, 0], ["Cu", "16e", 0.6237, 0.6237, 0.6237], ["Ag", "4c", 0.25, 0.25, 0.25]], "relaxed_in": "r²SCAN", "starting_structure": "a calculated one from the Open Quantum Materials Database"}, "values": {"magnetic_order": "antiferromagnetic", "kind_of_order_is_decided_in_this_method": false, "net_moment_μB_per_formula_unit": 0.0, "site_moments_μB": {"Gd": [7.08, -7.08]}, "list_of_orders": [{"order": "parallel spins", "energy_meV_per_magnetic_atom": 0}, {"order": "the ground state's order (spins opposed in 2/3 of the Gd–Gd pairs at 5.03 Å and none at 7.11 Å)", "energy_meV_per_magnetic_atom": 9.3}, {"order": "spins opposed in half of the Gd–Gd pairs at 5.03 Å and all at 7.11 Å", "energy_meV_per_magnetic_atom": 9.5}, {"order": "spins opposed in 2/3 of the Gd–Gd pairs at 5.03 Å and 1/3 at 7.11 Å", "energy_meV_per_magnetic_atom": 11.2}]}, "ground_state": {"method": "r²SCAN", "program": "dft", "energy_above_hull_meV_per_atom": 0}, "notes_on_the_results": {"notes": ["By their coarse meshes of k-points, the list's energies can be several meV off.", "The magnetic order is undecided, since the lowest states are too close to rank with confidence. One of them has a net moment of 7.3 μB per formula unit, and the values are for another. Spins are opposed in 2/3 of the Gd–Gd pairs at 5.03 Å and in none at 7.11 Å. The spins form alternating (100) layers, 3.6 Å apart.", "This is the lowest state found from five collinear starts. The list's distances and energies, per Gd, are from rougher runs with fewer k-points, on the structure relaxed from parallel spins. With the full k-points, and relaxed only where that promised a gain, this state lies 2.2 meV per Gd below parallel spins. Relaxing this order promised next to no gain, so its structure is the one to which the parallel start relaxed. The list leaves out further states, from +13.2 up."]}}